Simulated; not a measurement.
{"formula": "LaAu8Zn4", "space_group": "I4/mmm", "property": "Bader charges", "method": {"name": "r²SCAN, with Bader's analysis of the density", "program": "our DFT code", "known_error": "In our tests on over 100 crystals, our DFT code's and VASP's mean charges of an element differed by 0.01 e in the median, and by about 0.3 e at most, in perchlorates, where our DFT code's match a calculation with all the electrons."}, "notes": ["Sites are numbered by element in the order of the structure's list, and are given only where an element's atoms differ by 0.05 e or more.", "A Bader charge is not an oxidation state: in a salt it's usually smaller, and in an alloy it also counts how the atoms share the space.", "Our own script averages the atoms' charges, and gives any maximum of the density on a bond between two like atoms of a non-metal or metalloid to those atoms.", "Electrons between the atoms, as in an electride, count as an atom's unless the density has a maximum there.", "The values leave out spin–orbit coupling."], "structure": {"cell": {"a": 9.281, "c": 5.367}, "sites": [["La", "2a", 0, 0, 0], ["Au", "8i", 0.3367, 0, 0], ["Au", "8j", 0.2804, 0.5, 0], ["Zn", "8f", 0.25, 0.25, 0.25]], "relaxed_in": "r²SCAN", "starting_structure": "a calculated one from the Alexandria database"}, "values": {"mean_charges_e": {"La": 1.74, "Au": -0.48, "Zn": 0.52}, "charges_of_unlike_sites_e": {"Au1": -0.45, "Au2": -0.51}, "mean_basin_volumes_Å3": {"La": 20.1, "Au": 20.5, "Zn": 11.7}}, "ground_state": {"method": "r²SCAN", "program": "our DFT code", "energy_above_hull_meV_per_atom": 3, "magnetic_order": "none"}, "run_times": {"this_property": ["Our DFT code, r²SCAN single point with Bader charges (13 atoms, 384 k-points): 34 s on 4 vCPUs (AMD EPYC)."]}}